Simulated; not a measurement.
{"material": "amorphous SiO₂/largely crystalline HfO₂ with an oxide layer of 50% Ba and 50% Mg, at 10.9×10¹⁴ cations/cm²", "family": "thinner and thicker dipole layers between amorphous silica and largely crystalline hafnia", "design": {"dopant": "Ba", "codopant": "Mg", "share": 50, "cations": 12}, "added_cations_1e14_per_cm2": {"Ba": 5.44, "Mg": 5.44}, "method": "Learned potentials made this structure. NEP89 quenched the two films, and PET-MAD relaxed them, and then, with every mass set to 25 u, melted the middle of the stack at 5000 K, held it at 3200 K for 4.5 ps, cooled it to 1400 K in 9 ps and then to 100 K, and relaxed it. r²SCAN at 500 eV (PAW, Γ point, dipole correction) then relaxed it for up to 12 steps, towards 0.12 eV/Å. Atoms tagged 0 stayed where the potentials put them, and those tagged 2 moved as one body. The undoped stacks' and crystalline oxides' values were calculated beforehand in the DFT code, with the same PAW files. A threshold shift is the vacuum step of a blank, which is the same stack with a layer of HfO₂, less this stack's. The blank's layer has as many cations as this one. What HSE06 adds to the blank is taken from a blank with eight. No cell was tested for whether bonds still join the silica to the hafnia.", "check_against_measurements": "At this dose the method failed its check. With La, Al and Y, mean shifts from the blank were 0.37 V off, where predicting no shift gives 0.29, though the three came out in the measured order. From the stack with no layer, which wasn't the check's zero, they were 0.20 V off. The measured values were interpolated or scaled from other doses, and the other elements and quantities are unchecked at this one. No measured shift was compared for Ba. Measured with Mg alone, in other stacks: −0.2 V (Ritzenthaler et al., ICICDT 2015) and −0.5 V (Sato et al., VLSI Symposium 2008), both at unknown doses.", "limits": "There is no silicon channel, gate metal or fixed charge, and the layer was put at the interface by hand. The potentials have no explicit long-range electrostatics. PET-MAD's energies favour large dipoles more than r²SCAN's do, so it probably exaggerates differences between layers. The slab's free faces can set its gap. The melt's height is fixed by an assumed volume for each oxide, which the added thickness mostly repeats.", "note": "This is one small glass. Its step scatters from glass to glass by 0.6 to 1.2 V, depending on the layer, so only the mean of many is a prediction. A state's shares are as the DFT code divides it among the atoms, and another division would give other shares.", "zero_of_the_shifts": "The blank only adds HfO₂ to HfO₂, which should shift nothing, yet its vacuum step lies 0.41 ± 0.05 V from that of the stack with no layer, for an unknown cause. So the zero of these shifts is unsure by about that much, and those from the blank were mostly more negative than the measured ones.", "threshold_shift_of_all_cells_V": {"mean": -1.386, "standard_error": 0.094, "cells": 127, "mean_from_the_stack_with_no_layer": -0.976}, "r2SCAN": {"vacuum_step_hafnia_less_silica_eV": -0.67, "slab_gap_eV": 4.065, "highest_filled_state_shares": {"O": 0.91, "Si": 0.01, "Hf": 0.02, "Ba": 0.05, "Mg": 0.02}, "lowest_empty_state_shares": {"O": 0.49, "Si": 0.04, "Hf": 0.01, "Ba": 0.37, "Mg": 0.09}, "threshold_shift_V": -0.615, "largest_force_left_eV_per_angstrom": 0.05, "dopants": {"Ba": {"effective_coordination_number": 5.2, "oxygen_bond_angstrom": 2.684, "share_of_its_oxygens_on_Si": 0.67, "share_of_its_oxygens_on_Hf": 0.46}, "Mg": {"effective_coordination_number": 4.36, "oxygen_bond_angstrom": 2.009, "share_of_its_oxygens_on_Si": 0.63, "share_of_its_oxygens_on_Hf": 0.37}}, "Si_O_Si_bridges": 39, "oxygens_on_one_Si": 18, "O_O_bonds": 0}, "structure_from_the_learned_potentials": {"cell_angstrom": [10.5, 10.5, 30.0], "elements": "O O Si Si Si Si O Si O O O Si O O O O O O O O Si Si Si Si O O O O O O O Si O O O O O O Si O Si O O O Si Si Si Si O O Si Si Si O O O Si O O O O O O Si Si Si O O O O O O Hf O O O Hf O Hf O O Hf Hf O Hf O O O O Hf O Hf Hf O O O O O O O O O O O O O O O O Hf O O Hf Hf O Hf O O O O Hf Hf Hf O Hf Hf Hf Hf O O O O O O Hf O O O O Hf Hf O O Hf Ba Ba O Mg O Ba Mg Ba O O O Mg O O Ba Mg Mg O O O O Ba Mg O", "tags": "010000111110011101010010010000100010011011011011111011111011000100110000112111222221222122211122112221212111111212222112121212211211222112112121111111111111111111111111", "positions_angstrom": [[1.488, 1.186, 6.93], [3.728, 1.27, 10.129], [5.208, 3.607, 6.274], [2.001, 6.512, 8.495], [0.108, 1.765, 7.624], [2.524, 10.424, 6.704], [8.579, 2.288, 10.563], [2.646, 9.937, 15.812], [1.652, 4.198, 11.519], [0.7, 3.272, 14.012], [2.716, 2.173, 13.003], [10.142, 4.735, 7.924], [2.964, 9.984, 8.223], [0.168, 8.948, 12.418], [4.641, 9.346, 9.997], [8.759, 8.785, 17.616], [0.076, 7.246, 5.13], [7.137, 9.504, 10.868], [6.92, 10.474, 6.142], [2.14, 9.862, 17.37], [5.449, 0.636, 6.476], [6.545, 5.991, 6.415], [4.835, 6.048, 11.698], [3.738, 6.014, 6.139], [5.057, 3.62, 7.89], [6.707, 3.799, 9.836], [7.717, 6.801, 5.66], [5.443, 2.107, 5.797], [2.614, 6.814, 5.306], [1.752, 9.341, 5.772], [2.2, 6.766, 10.069], [5.653, 4.68, 8.953], [9.348, 0.839, 7.115], [1.266, 7.563, 7.499], [5.135, 10.128, 12.484], [9.539, 5.99, 7.104], [3.376, 6.123, 7.724], [3.259, 6.121, 12.233], [8.259, 3.895, 10.379], [9.103, 8.836, 6.245], [5.606, 9.148, 11.309], [0.349, 1.806, 9.208], [10.342, 3.314, 7.144], [9.517, 10.427, 10.331], [7.754, 5.146, 16.418], [9.23, 7.217, 6.059], [1.353, 2.952, 12.552], [7.453, 8.329, 16.745], [4.748, 5.322, 10.173], [9.146, 4.465, 9.158], [9.95, 1.463, 10.496], [4.172, 0.146, 9.101], [1.86, 5.838, 11.421], [8.031, 4.51, 14.926], [8.437, 4.578, 11.766], [5.44, 7.553, 11.627], [9.843, 7.629, 11.983], [7.96, 9.428, 8.339], [0.398, 1.769, 11.801], [9.172, 7.897, 10.442], [6.523, 4.466, 5.848], [3.907, 4.44, 5.711], [3.986, 0.092, 5.956], [8.438, 9.265, 9.929], [1.427, 7.761, 5.882], [8.323, 10.082, 6.913], [5.71, 5.193, 12.727], [0.472, 6.424, 11.94], [5.176, 6.732, 5.948], [1.083, 5.178, 8.535], [6.45, 5.825, 8.066], [5.37, 0.556, 8.096], [7.506, 1.712, 20.713], [4.029, 5.516, 19.099], [7.497, 4.216, 23.047], [7.645, 0.422, 19.136], [5.668, 9.754, 19.104], [9.298, 5.516, 21.175], [7.498, 7.996, 24.426], [0.502, 6.75, 22.845], [3.997, 4.221, 23.057], [5.748, 5.332, 23.331], [3.996, 7.999, 24.432], [0.495, 5.505, 19.167], [5.748, 0.088, 23.339], [0.497, 4.22, 23.057], [9.247, 1.45, 24.819], [5.71, 3.017, 20.888], [2.246, 1.455, 24.826], [3.997, 2.751, 24.45], [5.748, 1.452, 24.817], [0.567, 6.856, 20.712], [7.635, 6.861, 20.794], [2.145, 0.332, 21.196], [2.248, 9.148, 24.863], [2.247, 3.9, 24.87], [2.243, 5.587, 21.229], [5.525, 0.325, 17.405], [9.244, 3.896, 24.868], [0.5, 9.474, 23.047], [3.99, 1.502, 22.864], [4.114, 8.419, 19.478], [2.246, 6.705, 24.81], [6.026, 8.273, 17.515], [7.496, 1.498, 22.861], [0.536, 8.296, 19.139], [9.346, 8.022, 20.955], [5.73, 5.842, 21.091], [9.289, 2.858, 20.917], [5.806, 4.389, 19.331], [4.283, 3.011, 18.7], [3.985, 6.75, 22.846], [9.283, 4.293, 19.41], [0.499, 7.998, 24.431], [5.749, 9.144, 24.858], [2.247, 0.094, 23.344], [7.497, 9.47, 23.04], [7.119, 8.563, 19.97], [7.512, 3.097, 19.135], [3.996, 9.475, 23.047], [9.175, 9.486, 19.567], [0.497, 2.751, 24.451], [4.013, 1.843, 20.715], [9.248, 6.7, 24.799], [2.217, 9.542, 19.544], [9.247, 5.331, 23.331], [2.247, 5.338, 23.335], [3.808, 6.759, 20.705], [5.744, 0.393, 21.059], [5.75, 3.897, 24.869], [0.306, 2.952, 18.845], [9.205, 0.321, 21.209], [5.746, 6.703, 24.797], [0.499, 1.502, 22.864], [7.497, 2.749, 24.447], [2.203, 8.082, 20.981], [3.708, 0.716, 15.597], [9.246, 9.141, 24.856], [0.367, 0.34, 19.205], [0.514, 1.756, 20.699], [9.249, 0.088, 23.34], [2.171, 2.435, 17.047], [7.496, 6.744, 22.843], [2.228, 3.967, 18.47], [5.128, 2.392, 11.837], [4.345, 6.373, 16.445], [7.807, 6.782, 16.242], [0.518, 1.412, 17.498], [3.58, 8.662, 15.449], [2.446, 10.03, 12.064], [3.851, 1.406, 17.506], [9.366, 10.142, 14.143], [9.725, 1.697, 16.064], [7.588, 5.631, 19.238], [8.724, 7.27, 13.083], [2.13, 1.954, 14.972], [7.206, 9.34, 15.491], [2.269, 2.846, 20.493], [0.277, 6.938, 16.985], [7.668, 5.59, 13.162], [5.275, 9.781, 15.72], [2.189, 5.233, 16.992], [6.349, 4.639, 17.096], [9.12, 4.601, 17.177], [3.794, 0.455, 19.271], [7.375, 1.884, 16.908], [9.769, 3.488, 15.311], [1.43, 10.408, 14.848]]}, "structure_after_r2SCAN": {"cell_angstrom": [10.5, 10.5, 30.0], "elements": "O O Si Si Si Si O Si O O O Si O O O O O O O O Si Si Si Si O O O O O O O Si O O O O O O Si O Si O O O Si Si Si Si O O Si Si Si O O O Si O O O O O O Si Si Si O O O O O O Hf O O O Hf O Hf O O Hf Hf O Hf O O O O Hf O Hf Hf O O O O O O O O O O O O O O O O Hf O O Hf Hf O Hf O O O O Hf Hf Hf O Hf Hf Hf Hf O O O O O O Hf O O O O Hf Hf O O Hf Ba Ba O Mg O Ba Mg Ba O O O Mg O O Ba Mg Mg O O O O Ba Mg O", "tags": "010000111110011101010010010000100010011011011011111011111011000100110000112111222221222122211122112221212111111212222112121212211211222112112121111111111111111111111111", "positions_angstrom": [[1.488, 1.186, 6.93], [3.72, 1.284, 10.098], [5.208, 3.607, 6.274], [2.001, 6.512, 8.495], [0.108, 1.765, 7.624], [2.524, 10.424, 6.704], [8.5, 2.228, 10.427], [2.477, 9.831, 15.209], [1.632, 4.169, 11.207], [0.664, 3.431, 13.719], [2.642, 2.213, 12.726], [10.142, 4.735, 7.924], [2.964, 9.984, 8.223], [0.195, 8.815, 12.249], [4.658, 9.384, 10.037], [8.54, 8.648, 16.874], [0.076, 7.246, 5.13], [7.155, 9.38, 10.885], [6.92, 10.474, 6.142], [2.128, 9.42, 16.732], [5.449, 0.636, 6.476], [6.545, 5.991, 6.415], [4.744, 6.04, 11.638], [3.738, 6.014, 6.139], [5.057, 3.62, 7.89], [6.673, 3.81, 9.856], [7.717, 6.801, 5.66], [5.443, 2.107, 5.797], [2.614, 6.814, 5.306], [1.752, 9.341, 5.772], [2.184, 6.824, 10.051], [5.653, 4.68, 8.953], [9.348, 0.839, 7.115], [1.266, 7.563, 7.499], [5.229, 10.115, 12.551], [9.539, 5.99, 7.104], [3.376, 6.123, 7.724], [3.182, 6.036, 12.189], [8.242, 3.851, 10.329], [9.103, 8.836, 6.245], [5.615, 9.125, 11.334], [0.337, 1.753, 9.198], [10.342, 3.314, 7.144], [9.471, 10.374, 10.359], [7.485, 5.027, 15.88], [9.23, 7.217, 6.059], [1.292, 2.999, 12.3], [7.203, 8.192, 16.048], [4.699, 5.348, 10.111], [9.114, 4.448, 9.119], [9.876, 1.417, 10.434], [4.172, 0.146, 9.101], [1.816, 5.798, 11.315], [7.741, 4.268, 14.449], [8.466, 4.512, 11.712], [5.333, 7.552, 11.646], [9.832, 7.532, 11.831], [7.96, 9.428, 8.339], [0.289, 1.775, 11.724], [9.191, 7.815, 10.28], [6.523, 4.466, 5.848], [3.907, 4.44, 5.711], [3.986, 0.092, 5.956], [8.429, 9.199, 9.896], [1.427, 7.761, 5.882], [8.323, 10.082, 6.913], [5.626, 5.165, 12.631], [0.403, 6.286, 11.85], [5.176, 6.732, 5.948], [1.083, 5.178, 8.535], [6.45, 5.825, 8.066], [5.37, 0.556, 8.096], [7.294, 1.614, 20.014], [3.769, 5.394, 18.423], [7.274, 4.126, 22.334], [7.443, 0.35, 18.405], [5.465, 9.641, 18.358], [9.073, 5.445, 20.477], [7.275, 7.907, 23.713], [0.28, 6.66, 22.132], [3.775, 4.132, 22.344], [5.526, 5.242, 22.617], [3.773, 7.91, 23.719], [0.306, 5.418, 18.478], [5.525, -0.002, 22.626], [0.275, 4.131, 22.343], [9.025, 1.361, 24.106], [5.51, 2.924, 20.237], [2.024, 1.366, 24.113], [3.775, 2.662, 23.737], [5.525, 1.363, 24.104], [0.346, 6.775, 20.006], [7.411, 6.802, 20.087], [1.934, 0.239, 20.489], [2.025, 9.058, 24.15], [2.025, 3.81, 24.156], [2.018, 5.489, 20.52], [5.337, 0.163, 16.63], [9.021, 3.806, 24.155], [0.278, 9.385, 22.334], [3.767, 1.412, 22.15], [3.942, 8.311, 18.841], [2.023, 6.615, 24.097], [5.84, 8.097, 16.906], [7.273, 1.408, 22.148], [0.307, 8.206, 18.443], [9.13, 7.938, 20.249], [5.512, 5.756, 20.386], [9.072, 2.761, 20.256], [5.586, 4.301, 18.684], [4.118, 2.9, 18.063], [3.763, 6.661, 22.133], [9.067, 4.215, 18.77], [0.277, 7.908, 23.718], [5.527, 9.054, 24.145], [2.025, 0.004, 22.631], [7.275, 9.381, 22.327], [6.94, 8.515, 19.279], [7.303, 3.023, 18.47], [3.773, 9.385, 22.334], [8.962, 9.387, 18.852], [0.275, 2.661, 23.738], [3.819, 1.738, 20.01], [9.026, 6.611, 24.085], [2.03, 9.42, 18.856], [9.025, 5.242, 22.617], [2.025, 5.248, 22.622], [3.59, 6.661, 20.017], [5.532, 0.302, 20.348], [5.528, 3.808, 24.156], [0.074, 2.893, 18.205], [9.002, 0.221, 20.484], [5.523, 6.614, 24.084], [0.277, 1.413, 22.151], [7.275, 2.659, 23.734], [1.984, 7.98, 20.287], [3.493, 0.653, 14.984], [9.024, 9.051, 24.143], [0.188, 0.247, 18.468], [0.307, 1.657, 19.999], [9.026, -0.002, 22.626], [1.974, 2.3, 16.537], [7.273, 6.654, 22.13], [2.024, 3.94, 17.866], [5.045, 2.481, 11.815], [4.114, 6.365, 15.773], [7.483, 6.628, 15.512], [0.228, 1.422, 16.874], [3.349, 8.657, 14.499], [2.372, 10.001, 11.934], [3.712, 1.33, 16.872], [9.159, 10.132, 13.724], [9.463, 1.667, 15.438], [7.373, 5.571, 18.541], [8.662, 7.238, 12.878], [1.939, 1.94, 14.597], [6.959, 9.171, 14.784], [2.064, 2.748, 19.821], [0.107, 6.867, 16.264], [7.567, 5.609, 12.968], [5.084, 9.81, 14.632], [1.989, 5.123, 16.319], [6.068, 4.529, 16.516], [8.906, 4.576, 16.589], [3.599, 0.339, 18.562], [7.101, 1.824, 16.256], [9.559, 3.484, 14.797], [1.166, 10.445, 14.468]]}, "run_times": ["melt and quench of 2 cells with the learned potential PET-MAD, 64 runs (168 atoms): 2,081 to 5,093 s each on 4 vCPUs (AMD EPYC, Intel Xeon).", "r²SCAN relaxation, 127 runs (168 atoms): 87 to 958 s each on 16 vCPUs (AMD EPYC, Intel Xeon).", "HSE06 single point, 4 runs (168 atoms): 447 to 773 s each on 16 vCPUs (AMD EPYC, Intel Xeon)."]}